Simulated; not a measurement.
{"formula": "CaAl2Cl8", "space_group": "I4_1/acd", "property": "relaxed structure and formation energy", "method": {"name": "r²SCAN+rVV10", "program": "dft"}, "notes": ["A learned potential took the relaxation's first steps, and DFT finished it. No distortion of lower symmetry was looked for, except any that an order of spins or orbitals brings, so the crystal may be unstable against one.", "The hull is built from a list of measured and predicted phases of these elements, in the same method. Most of those were relaxed by a learned potential and then loosely by DFT, which in a few left the potential's cell as it was.", "A label such as Cl1 counts that element's sites, in the structure's order.", "Through its 8 Cl, Ca shares edges with 4 Al. Through its 4 Cl, Al shares edges with 2 Ca.", "The formation energy is relative to fcc Ca, fcc Al and Cl₂ molecules.", "A real form can lie above another if it is made at high pressure or temperature. DFT can also misrank two forms, as r²SCAN puts rutile above anatase, and hcp Co above bcc.", "The gap of a halide in r²SCAN+rVV10 is typically 25 to 35% too narrow, by our tests."], "structure": {"origin_choice": 2, "cell": {"a": 11.279, "c": 19.433}, "sites": [["Ca", "8a", 0, 0.25, 0.375], ["Al", "16e", 0.0248, 0, 0.25], ["Cl", "32g", 0.0866, 0.0288, 0.8386], ["Cl", "32g", 0.0913, 0.1228, 0.0066]], "relaxed_in": "r²SCAN+rVV10", "before_relaxation": {"source": "a calculated one from the Materials Project", "space_group": "I4_1/acd", "origin_choice": 2, "cell": {"a": 11.468, "c": 19.59}, "sites": [["Ca", "8a", 0, 0.25, 0.375], ["Al", "16e", 0.0245, 0, 0.25], ["Cl", "32g", 0.0836, 0.0285, 0.8384], ["Cl", "32g", 0.0935, 0.1253, 0.0055]]}}, "values": {"formation_energy_eV_per_atom": -2.106, "energy_above_hull_meV_per_atom": 9, "cohesive_energy_eV_per_atom": 3.94, "band_gap_eV": 6.16, "gap_is_direct": false, "least_direct_gap_eV": 6.18, "density_g_per_cm3": 2.03, "volume_Å3_per_atom": 28.09, "magnetic_order": "none", "dimensions_of_bonding": 3, "is_polar": false, "nearest_neighbours_Å": {"Al–Cl": 2.13, "Ca–Cl": 2.77}, "neighbours": {"Ca": "8 Cl (4 at 2.77 and 4 at 3.11 Å) [distorted CaCl₈ triangular dodecahedron]", "Al": "4 Cl (2 at 2.13 and 2 at 2.16 Å) [AlCl₄ tetrahedron, angles 104 to 114°]", "Cl1": "1 Al at 2.16 Å and 1 Ca at 2.77 Å", "Cl2": "1 Al at 2.13 Å and 1 Ca at 3.11 Å"}, "shortest_distances_of_other_pairs_Å": {"Ca–Al": 3.73}, "lowest_mixture_of_other_formulas": [{"formula": "AlCl3", "space_group": "C2/m", "share_of_atoms": 0.727, "formation_energy_eV_per_atom": -1.856, "structure_is_from": "the Materials Project"}, {"formula": "CaCl2", "space_group": "Pbca", "share_of_atoms": 0.273, "formation_energy_eV_per_atom": -2.808, "structure_is_by_analogy": true}], "energy_above_that_mixture_meV_per_atom": 9}, "notes_on_the_results": {"notes": ["Another structure of this formula, one built by analogy with a form of SrAl₂Cl₈, in space group P2/c, lies 7 meV per atom below the crystal. That structure has a formation energy of −2.113 eV per atom and 26.2 Å³ per atom, and is listed with 22 atoms in its primitive cell. On its own mesh of k-points, that structure's gap is 5.9 eV in r²SCAN+rVV10.", "The CaCl₂ in the mixture lies 10 meV per atom below a measured form, which is in space group Pnnm (COD 1011280).", "The relaxed crystal is itself among the listed phases, one from the Materials Project, and the Materials Project or the COD lists a sample in its space group.", "No moments survive from a start with parallel spins.", "The band gap is indirect, from the zone-boundary point k = (0, 0, 1) to Γ. The least direct gap lies at Γ. Here k is in the reciprocal axes of the conventional cell."], "on_the_method": {"known_error": "On compounds with a large volume per atom in our tests, it missed measured formation enthalpies by 0.06 eV per atom and volumes by 1.7% on average. Its competing phases and elements may have used any of our builds. Put on one zero, their energies agreed within 0.13 meV per atom in nine of ten, but about one magnetic run in fifty ended in another state."}}, "run_times": {"relaxation_and_ground_state": ["The learned potential PET-MAD, first guess at the structure, which DFT may not use (44 atoms): 10 s on 4 vCPUs (Intel Xeon).", "r²SCAN+rVV10 single point, 2 runs (44 atoms): 15 s (2×2×2 k-mesh, spin-polarised) and 15 s (32 k-points) on 16 vCPUs (AMD EPYC).", "r²SCAN+rVV10 relaxation (44 atoms, 2×2×2 k-mesh, 5 steps): 14 s on 16 vCPUs (AMD EPYC).", "r²SCAN+rVV10 single point with band energies, 2 runs (44 atoms, 2×2×2 k-mesh): 20 s (bands at 12 k-points) and 40 s (bands at 31 k-points) on 16 vCPUs (AMD EPYC).", "Together these used 28 vCPU-minutes."]}}